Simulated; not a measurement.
{"fragment": "O", "formula": "O", "face": "CoAl(110)", "about": "Part of a network of reactions for the thermal atomic layer deposition of CoAl on itself. The slab was cut from the crystal at rev-vdW-DF2's lattice (a = 2.839 Å), and is 6.2 Å thick, with its lowest 50% of atoms held and Al and Co outermost. It's the face that NiAl and RhAl have lowest in rev-vdW-DF2, and its surface energy is 5% above that of CoAl's own lowest, (210), at the middle of the film's range of chemical potentials. In rev-vdW-DF2's tests of this slab with Cl, CO and an adatom, a finer k-mesh than the energies' moved an energy of adsorption by up to 0.02 eV (0.8%), a wider cell (where the site was the same) by 0.006 eV (0.3%), and more held layers by 0.04 eV (1.9%), where the percentages are of those energies' mean size. The clean slab has no moment in rev-vdW-DF2, but r²SCAN+rVV10 has a magnetic state that is 41 meV an atom lower, which isn't used.", "method": "Plane-wave PAW DFT. rev-vdW-DF2 made the structures and vibrations, from starts that learned potentials proposed, and r²SCAN+rVV10, optB88-vdW and RPBE are single points on those structures. optB88-vdW is close kin to rev-vdW-DF2, so their agreement shows little, and RPBE has no dispersion, so it binds large fragments too weakly. A star marks what is adsorbed. Each fragment is alone in its cell on a clean face, where a film that grows is crowded and rough. Energies are electronic, with no zero-point energy unless they say so. The slab is Al32Co32, with its lowest 32 atoms held, in a cell of 0.91 nm² by 20 Å, with a dipole correction. Its k-mesh is 2×2 shifted for structures and 3×3 shifted for energies, which are extrapolated from a Gaussian smearing of 0.2 eV. Each energy had a search for lower electronic states. rev-vdW-DF2's also tested for a magnet, and the other methods have spin only where it found one. Free molecules and solids were relaxed in rev-vdW-DF2 too, in cells and meshes of their own, and each method has one cutoff for them and the slab. Atoms count as bonded within 1.22 times the sum of their covalent radii plus 0.1 Å, and hollows of different stacking aren't told apart. Wavenumbers are with the slab held still, so by the reduced mass the stretch of a bond to one of its atoms is too low, by up to about half where that atom is much the lighter.", "search": "The learned potential PET-MAD relaxed 32 starts, which were made by docking it at random sites. Another learned potential relaxed 48 more starts. DFT relaxed 3 of the proposed structures.", "known_errors": ["Against 9 binding energies of H, O and small molecules on Ru, Rh and Ir, derived from measurements, the mean absolute error was 0.33 eV (29% of the mean size) in rev-vdW-DF2, 0.49 (43%) in r²SCAN+rVV10, 0.33 (29%) in optB88-vdW and 0.29 (25%) in RPBE. In rev-vdW-DF2, all of them were too strong. RPBE's error is mostly that of NH₃ and two alkanes, which it binds too weakly or not at all. In rev-vdW-DF2, 7 differences between them of over 0.2 eV (0.61 on average) were 25% off, and 100% had the right sign. So rev-vdW-DF2 missed our pass mark (0.2 eV and 25%, with differences under 50% off and 85% right in sign). Trends between faces are barely tested. No measured case had a halogen, a precursor or a large ligand, or was on Mo or a compound.", "A random 75 early fragments were searched again, about three times as hard and from another seed. In rev-vdW-DF2 that found a state over 0.1 eV lower (3% of a mean formation energy) in 6 of them, by at most 0.8 eV. The larger ones among them had had about 50 to 65 starts on PET-MAD, where later ones have 112."], "formation_energy_eV": {"reaction": "H2O(g) → O* + H2(g)", "rev-vdW-DF2": -0.77, "r²SCAN+rVV10": -0.83, "optB88-vdW": -0.92, "RPBE": -0.31, "range": "0.61 eV, 86% of their mean size (0.15 eV without RPBE)", "signs": "agree"}, "in_rev-vdW-DF2": {"bonded": "O to 2 Al and 1 Co", "bonds_to_the_slab_Å": {"O1–Al(s)": [1.82, 1.82], "O1–Co(s)": [1.94]}, "bader_charge_e": -1.49, "work_function_eV": {"clean": 5.0, "with_it": 5.08}, "d_band_centre_of_the_bonded_atoms_when_clean_eV": -0.72, "largest_move_of_a_slab_atom_Å": 0.1, "wavenumbers_cm-1": "293 460 487", "poses_and_their_eV_above_it_on_the_structures_mesh": [["O to 2 Al and 1 Co", 0.0], ["O to 1 Al and 2 Co", 0.1]], "structure_Å": "O1 0.00 0.00 1.02; Al(s) -1.31 -0.84 0.07; Al(s) 0.36 1.51 0.07; Co(s) 1.24 -0.88 -0.20"}, "run_times": ["a search for a fragment's poses with the learned potential PET-MAD (65 atoms): 69 s on 16 vCPUs (AMD EPYC).", "relaxations with a learned potential, and not DFT (65 atoms): 3 s on one shared H100.", "rev-vdW-DF2 relaxation of a slab, 4 runs (64 to 65 atoms): 17 to 67 s each on 16 vCPUs (AMD EPYC).", "rev-vdW-DF2 single point on a slab, with a search for lower electronic states, 3 runs (64 to 65 atoms): 13 to 356 s each on 16 vCPUs (AMD EPYC).", "r²SCAN+rVV10 single point on a slab, with a search for lower electronic states, 2 runs (64 to 65 atoms): 79 to 84 s each on 16 vCPUs (AMD EPYC).", "optB88-vdW single point on a slab, with a search for lower electronic states, 2 runs (64 to 65 atoms): 28 to 37 s each on 16 vCPUs (AMD EPYC).", "RPBE single point on a slab, with a search for lower electronic states, 2 runs (64 to 65 atoms): 25 to 27 s each on 16 vCPUs (AMD EPYC).", "rev-vdW-DF2 force constants of an adsorbate by finite differences in the DFT code (65 atoms): 71 s on 16 vCPUs (AMD EPYC)."]}